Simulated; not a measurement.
{"formula": "UIBrF", "space_group": "R3m", "property": "band gap", "method": {"name": "HSE06, without phonons or spin–orbit coupling", "program": "dft", "known_error": "We have no test on such magnets, and in our tests on four magnetic dioxides of actinides HSE06 missed the measured gap by 0.3 eV on average."}, "notes": ["The least direct gap is taken within one spin.", "Spin–orbit coupling, which is left out, splits a partly filled f shell, and may change this gap markedly.", "Coordinates of k are in the reciprocal axes of the conventional cell.", "The remaining notes are on the crystal's structure and ground state.", "A partly filled 5f shell has several states in r²SCAN, and a calculation can end in one that is up to 0.1 eV per atom above the lowest, with another gap and another ranking of the magnetic orders.", "The ground state's moments on uranium are the spins alone, without the orbital moments that spin–orbit coupling brings. The real moments on uranium, and their order, may be quite different, or they may vanish.", "r²SCAN puts the filled 5f levels of uranium too high and the empty ones too low, so the real gap may be much wider than r²SCAN's, as it was by 1.5 to 2 eV in our tests of three dioxides.", "r²SCAN+rVV10 can choose the wrong magnetic order, or give one to a crystal that really has none."], "caution": "The crystal's structure or ground state is in some doubt; see the notes after the results.", "values": {"band_gap_eV": 2.17, "gap_type": "indirect", "valence_top_at": "zone-boundary point k = (0.5, 0, 0.5)", "conduction_bottom_at": "zone-boundary point k = (0, 0, 1.5)", "least_direct_gap_eV": 2.28, "least_direct_gap_at": "zone-boundary point k = (0, 0, 1.5)", "band_gap_with_spin_orbit_eV": null}, "structure": {"cell": {"a": 4.215, "c": 22.156}, "sites": [["U", "3a", 0, 0, 0], ["I", "3a", 0, 0, 0.4334], ["Br", "3a", 0, 0, 0.2466], ["F", "3a", 0, 0, 0.6656]], "relaxed_in": "r²SCAN+rVV10", "starting_structure": "a calculated one from the Alexandria database"}, "ground_state": {"method": "r²SCAN+rVV10", "program": "dft", "energy_above_hull_meV_per_atom": 0, "band_gap_eV": 0.99, "band_gap_with_spin_orbit_eV": 0.79, "magnetic_order": "ferromagnetic", "kind_of_order_is_decided_in_this_method": false}, "notes_on_the_results": {"notes": ["Both edges belong to the majority spin.", "HSE06 with spin–orbit coupling isn't set up here for magnets. The change that the coupling makes in r²SCAN+rVV10 would leave a gap of 1.97 eV, but what it does to this partly filled shell there needn't hold in HSE06.", "The remaining notes are on the crystal's structure and ground state.", "The magnetic order is undecided, since the lowest states are too close to rank with confidence.", "A distortion to a lower symmetry strains the crystal by up to 0.2% and shifts atoms by up to 0.02 Å, which is averaged out in the structure that is given."]}, "run_times": {"this_property": ["HSE06 single point with band energies, 2 runs (4 atoms, 64 k-points, bands at 6 k-points, spin-polarised): 5.0 to 5.5 min each on 16 vCPUs (AMD EPYC).", "PBEsol+U single point, 2 runs (4 atoms, 24 k-points, spin-polarised): 4 to 22 s each on 4 vCPUs (AMD EPYC).", "PBEsol+U search for the lowest filling of the orbitals (4 atoms, 24 k-points, spin-polarised, light settings): 20 s on 4 vCPUs (AMD EPYC).", "Together these used 2.9 vCPU-hours."]}}